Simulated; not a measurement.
{"formula": "Mg2(BO3)F", "space_group": "Pnma", "property": "point defect", "of": {"defect": "F vacancy"}, "method": {"name": "r²SCAN supercell at one k-point, searched from several starting structures in PBEsol, corrected for its size, and set against HSE06's band edges", "program": "VASP 6.6.1, with our DFT code for the band edges and the permittivity, and pydefect 0.10.1 for the correction", "known_error": "Seven anion vacancies' levels were 0.6 eV from measured ones on average; formation energies were 0.5 eV off for Schottky and Frenkel pairs, nearly all in halides, and a like calculation of neutral oxygen vacancies was 0.8 eV off."}, "notes": ["Charges from +1 to −1 were calculated, in a supercell of 112 atoms whose images lie 11.2 Å apart. There, at one mean-value k-point, away from Γ, VASP relaxed six defect structures with PBEsol, and then, with r²SCAN, the best at each charge that the defect held. A relaxation stops, often at its first step in the second functional, once it is predicted to gain under 4 meV more in the first or 8 meV in the second, and that gain is counted. One that runs out of steps may have up to 50 meV left. The size correction (after Kumagai and Oba) uses a static permittivity of 5.9 to 9.1 by axis.", "The remaining notes are on the crystal's structure and ground state.", "The gap in r²SCAN is typically 20 to 30% too narrow, by our tests."], "caution": "Some of these results are doubtful; see the notes after them.", "structure": {"cell": {"a": 9.328, "b": 3.091, "c": 9.41}, "sites": [["Mg", "4c", 0.1017, 0.25, 0.1813], ["Mg", "4c", 0.1345, 0.25, 0.57], ["B", "4c", 0.173, 0.25, 0.87], ["O", "4c", 0.0285, 0.25, 0.8571], ["O", "4c", 0.2387, 0.25, 0.0025], ["O", "4c", 0.2569, 0.25, 0.7483], ["F", "4c", 0.0081, 0.25, 0.39]], "relaxed_in": "r²SCAN", "starting_structure": "a measured one from the Crystallography Open Database"}, "values": {"host_band_gap_eV": 6.54, "stable_charges": [1, 0, -1], "further_charges_may_be_stable": true, "transition_levels": [{"charges": "+1/0", "above_valence_band_eV": 4.22, "below_conduction_band_eV": 2.32}, {"charges": "0/-1", "above_valence_band_eV": 5.2, "below_conduction_band_eV": 1.34}], "formation_energy_with_fermi_level_at_valence_band_top_eV": {"+1": -2.08, "0": 2.14, "-1": 7.34}, "formation_energy_with_fermi_level_in_mid_gap_eV": 1.19, "growth_for_these_energies": {"favours_the_defect": "most", "chemical_potentials_from_elements_at_0_K_eV": {"F": -5.16}, "in_equilibrium_with": ["solid Mg₃(BO₃)F₃ from the Materials Project", "solid Mg₅(BO₃)₃F from the Materials Project", "solid B₆O from the Materials Project", "solid MgO from the Materials Project"]}, "opposite_growth": {"chemical_potentials_from_elements_at_0_K_eV": {"F": -3.32}, "in_equilibrium_with": ["O₂ gas at 1000 K and 1 bar", "solid Mg₃(BO₃)F₃ from the Materials Project", "solid Mg₅(BO₃)₃F from the Materials Project", "solid Mg₂B₂O₅ from the Materials Project"], "adds_to_formation_energy_eV": 1.84}, "unpaired_electrons": {"+1": 0, "0": 1, "-1": 0}, "capture_of_a_carrier": {"charge_before": 0, "captures": "hole", "zero_phonon_line_eV": 4.22, "relaxation_energy_eV": 1.91, "mean_phonon_energy_meV": 59, "huang_rhys_factor": 32.2, "classical_barrier_to_nonradiative_capture_eV": 0.69, "emission_peak_if_radiative_eV": 2.3, "emission_width_at_300_K_eV": 0.88}}, "ground_state": {"method": "r²SCAN", "program": "our DFT code", "energy_above_hull_meV_per_atom": 4, "magnetic_order": "none"}, "notes_on_the_results": {"notes": ["Aligned by the mean electrostatic potential, HSE06's valence-band top lies 0.91 eV below r²SCAN's, and its conduction-band bottom 0.25 eV above r²SCAN's, whose gap is 5.38 eV with the supercell's settings. Unless it is said below, a deep level stays put while those edges move, so its depth changes by that edge's shift.", "At a charge of +1, its 4 nearest Mg (at first 2.06 to 2.15 Å away) move about 0.2 Å outwards. At a charge of 0, with one unpaired electron, its 4 nearest Mg (at first 2.06 to 2.15 Å away) move by under 0.05 Å on average. At a charge of −1, its 4 nearest Mg (at first 2.06 to 2.15 Å away) move about 0.15 Å inwards.", "These energies put the crystal 4 meV per atom above its competing phases of other formulas, which is within the functional's error, so it is taken as level with them, which narrows the chemical potentials' range or fixes them.", "At a charge of 0 the defect can capture a hole from the valence-band top, which frees 4.22 eV. The atoms then move, by 3.0 amu^½ Å in mass-weighted distance, and give 1.91 eV to phonons, so the emission peaks at 2.30 eV. Of that relaxation, 0.52 eV is the correction for the cell's size, mostly for the ions' polarisation beyond it. The motion and its forces are only those within the cell. By the forces that set off that motion, the phonons' mean energy is 59 meV, and so the Huang–Rhys factor is 32. That makes the band 0.79 eV wide at half its height in the cold, and 0.88 eV at 300 K. The two states' parabolas cross 0.69 eV up, which is the classical barrier to capture without light. Any error in HSE06's gap passes into these energies. Stiff modes rule the phonons' mean energy, so the Huang–Rhys factor is a lower bound. The hole is taken from its band's edge, though by this method it first traps itself in this crystal, by 1.24 eV, which would lower the zero-phonon line by as much. In our tests in GaN, this method's emission peaks were 0.15 to 0.9 eV too low.", "With the Fermi level at the conduction-band bottom, O on F's site and a distant vacancy of O together cost 1.0 eV less, so there this vacancy may turn into such a pair.", "F₂ and O₂ are taken as no richer than at 1000 K and 1 bar, and all else is at 0 K. With the Fermi level less than 2.08 eV above the valence-band top its energy is below zero, so it would form until it had pushed the Fermi level back.", "HSE06 often makes so wide a gap too narrow, by a few tenths of an eV or, in the widest, by over 2 eV, so levels may lie further from one edge or both than is given, and one just inside the true gap may be missed. The edges' error also passes into the formation energies of charged states, and of those with a shallow or localised carrier."]}, "run_times": {"this_property": ["Our DFT code, r²SCAN single point (28 atoms, 32 k-points): 9 s on 4 vCPUs (AMD EPYC).", "Our DFT code, HSE06 single point with band energies (28 atoms, 24 k-points, bands at 2 k-points): 66 s on 16 vCPUs (AMD EPYC).", "Our DFT code, r²SCAN single point with band energies (28 atoms, 108 k-points, bands at 4 k-points): 21 s on 4 vCPUs (AMD EPYC).", "Our DFT code, r²SCAN DFPT Γ-point phonons, permittivity and Born charges with their ground state (28 atoms, 32 k-points, further k-points of its own for the field's response): 67 s on 16 vCPUs (AMD EPYC).", "pydefect, finite-size charge corrections, 7 runs: 2 to 3 s each on 4 vCPUs (AMD EPYC), summing to 16 s.", "Its runs, timed or not, include those on the perfect crystal, and any on an element, but not those behind its hull of competing phases."]}}